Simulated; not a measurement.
{"fragment": "CH3C(CH3)NCHCH", "formula": "C5H8N", "face": "NiAl(100)", "about": "Part of a network of reactions for the thermal atomic layer deposition of NiAl on itself. The slab was cut from the crystal at rev-vdW-DF2's lattice (a = 2.881 Å), and is 8.6 Å thick, with its lowest 57% of atoms held and Al outermost. In rev-vdW-DF2 its surface energy is 26% above that of the lowest face that was tried, (110), at chemical potentials midway between those of the film's equilibria with its two neighbouring solids. In rev-vdW-DF2's tests of this slab with Cl, CO and an adatom, a finer k-mesh than the energies' moved an energy of adsorption by up to 0.02 eV (1.4%), a wider cell (where the site was the same) by 0.007 eV (0.4%), and more held layers by 0.03 eV (1.9%), where the percentages are of those energies' mean size.", "method": "Plane-wave PAW DFT. rev-vdW-DF2 made the structures and vibrations, from starts that learned potentials proposed, and r²SCAN+rVV10, optB88-vdW and RPBE are single points on those structures. optB88-vdW is close kin to rev-vdW-DF2, so their agreement shows little, and RPBE has no dispersion, so it binds large fragments too weakly. A star marks what is adsorbed. Each fragment is alone in its cell on a clean face, where a film that grows is crowded and rough. Energies are electronic, with no zero-point energy unless they say so. The slab is Al48Ni36, with its lowest 48 atoms held, in a cell of 1.00 nm² by 27.5 Å, with a dipole correction. Its k-mesh is 2×2 shifted for structures and 3×3 shifted for energies, which are extrapolated from a Gaussian smearing of 0.2 eV. Each energy had a search for lower electronic states. rev-vdW-DF2's also tested for a magnet, and the other methods have spin only where it found one. Free molecules and solids were relaxed in rev-vdW-DF2 too, in cells and meshes of their own, and each method has one cutoff for them and the slab. Atoms count as bonded within 1.22 times the sum of their covalent radii plus 0.1 Å, and hollows of different stacking aren't told apart. Wavenumbers are with the slab held still, so by the reduced mass the stretch of a bond to one of its atoms is too low, by up to about half where that atom is much the lighter.", "search": "The learned potential PET-MAD relaxed 112 starts, which were made by docking it at random sites. It then tried 96 changes to the lowest. Another learned potential relaxed 144 more starts. DFT relaxed 5 of the proposed structures.", "known_errors": ["Against 9 binding energies of H, O and small molecules on Ru, Rh and Ir, derived from measurements, the mean absolute error was 0.33 eV (29% of the mean size) in rev-vdW-DF2, 0.49 (43%) in r²SCAN+rVV10, 0.33 (29%) in optB88-vdW and 0.29 (25%) in RPBE. In rev-vdW-DF2, all of them were too strong. RPBE's error is mostly that of NH₃ and two alkanes, which it binds too weakly or not at all. In rev-vdW-DF2, 7 differences between them of over 0.2 eV (0.61 on average) were 25% off, and 100% had the right sign. So rev-vdW-DF2 missed our pass mark (0.2 eV and 25%, with differences under 50% off and 85% right in sign). Trends between faces are barely tested. No measured case had a halogen, a precursor or a large ligand, or was on Mo or a compound.", "A random 75 early fragments were searched again, about three times as hard and from another seed. In rev-vdW-DF2 that found a state over 0.1 eV lower (3% of a mean formation energy) in 6 of them, by at most 0.8 eV. The larger ones among them had had about 50 to 65 starts on PET-MAD, where later ones have 112."], "formation_energy_eV": {"reaction": "5 CH4(g) + NH3(g) → CH3C(CH3)NCHCH* + 7.5 H2(g)", "rev-vdW-DF2": 3.27, "r²SCAN+rVV10": 3.85, "optB88-vdW": 3.09, "RPBE": 5.02, "range": "1.93 eV, 51% of their mean size (0.76 eV without RPBE)", "signs": "agree"}, "in_rev-vdW-DF2": {"bonded": "C to 2 Al; C to 1 Al; N to 1 Al", "bonds_to_the_slab_Å": {"C1–Al(s)": [2.0, 2.05], "C3–Al(s)": [2.1], "N5–Al(s)": [1.99]}, "own_bonds_Å": {"C1–C3": 1.54, "C3–N5": 1.48, "N5–C6": 1.3, "C6–C7": 1.49, "C6–C11": 1.5}, "bader_charge_e": -2.18, "bader_charges_e": {"C1": -1.28, "C3": -0.28, "N5": -1.38, "C6": 0.63, "C7": 0.0, "C11": 0.01}, "work_function_eV": {"clean": 4.22, "with_it": 3.24}, "largest_move_of_a_slab_atom_Å": 0.22, "poses_and_their_eV_above_it_on_the_structures_mesh": [["C to 2 Al; C to 1 Al; N to 1 Al", 0.0], ["C to 2 Al; N to 1 Al; C to 1 Al", 0.02], ["C to 2 Al; N to 2 Al; C to 1 Al", 0.08], ["C to 1 Al (×2); N to 1 Al", 0.26]], "structure_Å": "C1 0.00 0.00 1.48; H2 -0.54 0.26 2.41; C3 1.40 -0.59 1.75; H4 1.86 -0.12 2.64; N5 1.31 -2.06 1.92; C6 1.53 -2.64 3.06; C7 1.45 -4.12 3.20; H8 2.43 -4.53 3.48; H9 0.74 -4.39 4.00; H10 1.13 -4.62 2.27; C11 1.89 -1.87 4.30; H12 1.22 -1.02 4.46; H13 1.84 -2.53 5.18; H14 2.91 -1.48 4.23; Al(s) -1.19 -0.94 0.09; Al(s) 0.20 1.38 0.04; Al(s) 2.59 -0.27 0.06; Al(s) 1.10 -2.69 0.05"}, "run_times": ["a search for a fragment's poses with the learned potential PET-MAD (98 atoms): 687 s on 16 vCPUs (AMD EPYC).", "relaxations with a learned potential, and not DFT (98 atoms): 38 s on one shared H100.", "rev-vdW-DF2 relaxation of a slab, 6 runs (84 to 98 atoms): 53 to 223 s each on 16 vCPUs (AMD EPYC, Intel Xeon).", "rev-vdW-DF2 single point on a slab, with a search for lower electronic states, 4 runs (84 to 98 atoms): 37 to 474 s each on 16 vCPUs (AMD EPYC, Intel Xeon).", "r²SCAN+rVV10 single point on a slab, with a search for lower electronic states, 2 runs (84 to 98 atoms): 130 to 223 s each on 16 vCPUs (AMD EPYC, Intel Xeon).", "optB88-vdW single point on a slab, with a search for lower electronic states, 2 runs (84 to 98 atoms): 61 to 73 s each on 16 vCPUs (Intel Xeon).", "RPBE single point on a slab, with a search for lower electronic states, 2 runs (84 to 98 atoms): 44 s each on 16 vCPUs (AMD EPYC, Intel Xeon).", "rev-vdW-DF2 force constants of an adsorbate by finite differences in the DFT code, 3 runs (98 atoms): 289 to 656 s each on 16 vCPUs (AMD EPYC)."]}